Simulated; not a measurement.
{"formula": "Ti3O3N2", "space_group": "Cmc2_1", "property": "spin–orbit splittings at the band edges", "method": {"name": "r²SCAN with spin–orbit coupling", "program": "dft", "known_error": "In our tests on 11 semiconductors with no atom heavier than tellurium, r²SCAN's split-off energies were typically 5% under the measured ones (in Carrier and Wei, arXiv:cond-mat/0403409), while its gaps are usually too narrow, and its spin splittings have had only one test against measurement (Sakano et al., arXiv:1205.3005)."}, "notes": ["The bands, and so the gap, were made self-consistent with spin–orbit coupling, with no atom moved.", "Coordinates of k are in the reciprocal axes of the conventional cell.", "The remaining notes are on the crystal's structure and ground state.", "The gap in r²SCAN is typically 20 to 30% too narrow, by our tests."], "values": {"r²SCAN_gap_without_the_coupling_eV": 2.16, "r²SCAN_gap_with_the_coupling_eV": 2.16, "valence_top_at": "Γ", "conduction_bottom_at": "near k = (0, 0.75, 0)", "valence_spin_splitting_meV": 0, "valence_spin_splitting_coefficient_α_eV_Å": "under 0.05", "conduction_spin_splitting_meV": 2}, "structure": {"cell": {"a": 3.74, "b": 9.86, "c": 9.971}, "sites": [["Ti", "4a", 0, 0.1339, 0], ["Ti", "4a", 0, 0.1345, 0.3908], ["Ti", "4a", 0, 0.1946, 0.6954], ["O", "4a", 0, 0.0454, 0.8222], ["O", "4a", 0, 0.246, 0.1805], ["O", "4a", 0, 0.3139, 0.5188], ["N", "4a", 0, 0.0463, 0.5585], ["N", "4a", 0, 0.3029, 0.8645]], "relaxed_in": "r²SCAN", "starting_structure": "a calculated one from the Materials Project"}, "ground_state": {"method": "r²SCAN", "program": "dft", "energy_above_hull_meV_per_atom": 60, "magnetic_order": "none"}, "notes_on_the_results": {"notes": ["Without the coupling, neither edge is a threefold level that lies clear of the other bands, so no split-off energy is given.", "Spins at the valence edge: the band's two branches lie within 1 meV of each other. Near Γ they have no splitting that is linear in k, or one with a coefficient under 0.05 eV Å.", "Spins at the conduction edge: the band's two branches lie 2.1 meV apart. The edge lies 0.159 Å⁻¹ from the zone-boundary point k = (0, 1, 0), where time reversal makes them meet, and 43 meV lower than the band there. That is more than the splitting, so the edge has been moved by something else, and no linear coefficient describes it.", "The remaining notes are on the crystal's structure and ground state.", "Another structure of this formula, one from the Materials Project in space group Cm, lies 49 meV per atom below the crystal."]}, "run_times": {"this_property": ["r²SCAN+SOC single point with band energies (16 atoms, 48 k-points, with a search for the band edges over many further k-points): 70 s on 16 vCPUs (AMD EPYC)."]}}